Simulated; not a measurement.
{"formula": "NbSi2", "space_group": "P6_222", "property": "relaxed structure and ground state", "method": {"name": "r²SCANh", "program": "dft", "in_general": "The crystal is relaxed with density functional theory in a plane-wave PAW code, using r²SCANh, a hybrid of r²SCAN with a tenth of exact exchange, with spin. DFT starts from a learned potential's guess (PET-MAD or PET-OMat) where that lies near the starting structure, and from the starting structure too where the guess goes far. A few collinear magnetic orders are tried wherever a moment survives, and the relaxation keeps the starting symmetry unless such an order lowers it. All this is at 0 K, for perfectly ordered crystals, without zero-point energy, spin–orbit coupling, a Hubbard U or long-range dispersion forces. Here r²SCAN relaxes each crystal first and searches its magnetic orders. r²SCANh then relaxes it again on a coarser k-mesh, and its energy is corrected to the usual mesh by the change that r²SCAN shows between the two. That leaves an error of about 2 meV per atom in an insulator, and up to 20 in a metal. Where both functionals give a crystal no moments and a gap of over 0.15 eV, and r²SCAN shows that the coarser mesh displaces its structure, that is corrected in the same way."}, "notes": ["r²SCANh began from r²SCAN's result, and ran on a coarser k-mesh. Its energy is corrected to the usual mesh by the change that r²SCAN shows between the two, which in a metal leaves it uncertain by 5 to 20 meV per atom."], "structure": {"cell": {"a": 4.779, "c": 6.571}, "sites": [["Nb", "3c", 0.5, 0, 0], ["Si", "6i", 0.1586, 0.3172, 0]], "relaxed_in": "r²SCANh", "starting_structure": "a measured one from the Crystallography Open Database", "before_relaxation": {"space_group": "P6_222", "cell": {"a": 4.797, "c": 6.592}, "sites": [["Nb", "3c", 0.5, 0, 0], ["Si", "6i", 0.1593, 0.3186, 0]]}}, "values": {"volume_Å3_per_atom": 14.44, "density_g_per_cm3": 5.71, "formation_energy_eV_per_atom": -0.578, "band_gap_eV": 0.0, "magnetic_order": "none"}, "measured": ["Measured at an unlisted temperature: a = 4.797 Å and c = 6.592 Å (Materials Research Society Symposia Proceedings 646 N4.3.1, 2001; COD 1532204). The relaxed volume is 1.1% smaller. In the measured cell, the relaxed fractional coordinates put every atom within 0.01 Å of its measured place."], "notes_on_the_results": {"notes": ["Relaxed NbSi₂: space group P6_222, 9 atoms in the primitive cell, 14.44 Å³ per atom, 5.71 g/cm³", "Neighbours: Nb has 10 Si (4 at 2.61, 4 at 2.73 and 2 at 2.83 Å) and 4 Nb at 3.24 Å. Si has 5 Si (2 at 2.55, 1 at 2.63 and 2 at 2.83 Å) and 5 Nb (2 at 2.61, 2 at 2.73 and 1 at 2.83 Å).", "Formation energy: −0.578 eV per atom, from bcc Nb (space group Im-3m) and Si (space group Fd-3m).", "Magnetism: no moments. No lower state with moments came from a search in r²SCAN, or from a start with high spins in r²SCANh.", "r²SCAN had relaxed the crystal to 14.56 Å³ per atom.", "Band gap (r²SCANh): none, so it is a metal."]}, "run_times": {"this_calculation": ["r²SCAN single point, 7 runs (9 atoms): from 4 s (108 k-points) to 12 s (968 k-points) on 4 vCPUs (AMD EPYC), summing to 62 s.", "r²SCAN relaxation (9 atoms, 384 k-points, 4 steps): 10 s on 4 vCPUs (AMD EPYC).", "r²SCANh single point, 3 runs (9 atoms, 108 k-points): from 13 s to 41 s (spin-polarised) on 16 vCPUs (AMD EPYC), summing to 79 s.", "r²SCANh relaxation (9 atoms, 108 k-points, 4 steps): 84 s on 16 vCPUs (Intel Xeon).", "Together these used 48 vCPU-minutes."]}}